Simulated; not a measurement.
{"formula": "TeCl4", "space_group": "C2/c", "property": "relaxed structure and ground state", "method": {"name": "MS2", "program": "VASP 6.6.1", "in_general": "The crystal is relaxed with density functional theory in VASP, a plane-wave PAW code, using MS2, a meta-GGA functional, with spin. DFT starts from a learned potential's guess (PET-MAD or PET-OMat) where that lies near the starting structure, and from the starting structure too where the guess goes far. A few collinear magnetic orders are tried wherever a moment survives, and the relaxation keeps the starting symmetry unless such an order lowers it. All this is at 0 K, for perfectly ordered crystals, without zero-point energy, spin–orbit coupling, a Hubbard U or long-range dispersion forces. VASP gives the energies, forces and stresses, and our own optimiser moves the atoms and the cell, with the stress corrected for the finite cutoff. In our tests, runs on one structure settled in states up to 0.17 eV per atom apart, and volumes were up to 8% too small."}, "values": {"volume_Å3_per_atom": 33.79, "density_g_per_cm3": 2.65, "formation_energy_eV_per_atom": -0.679, "band_gap_eV": 3.31, "least_direct_gap_eV": 3.36, "magnetic_order": "none"}, "structure": {"cell": {"a": 17.694, "b": 10.775, "c": 15.862, "beta": 116.65}, "sites": [["Te", "8f", 0.0014, 0.2359, 0.3865], ["Te", "8f", 0.1363, 0.4805, 0.8165], ["Cl", "8f", 0.0008, 0.4945, 0.8731], ["Cl", "8f", 0.0015, 0.0186, 0.376], ["Cl", "8f", 0.1061, 0.2436, 0.066], ["Cl", "8f", 0.1116, 0.2443, 0.54], ["Cl", "8f", 0.1248, 0.2503, 0.3117], ["Cl", "8f", 0.1275, 0.2627, 0.8098], ["Cl", "8f", 0.2351, 0.4921, 0.7561], ["Cl", "8f", 0.2375, 0.4852, 0.9753]], "relaxed_in": "MS2", "starting_structure": "a measured one from the Crystallography Open Database", "before_relaxation": {"space_group": "C2/c", "cell": {"a": 17.076, "b": 10.404, "c": 15.252, "beta": 116.82}, "sites": [["Te", "8f", 0.0026, 0.233, 0.3911], ["Te", "8f", 0.1421, 0.4726, 0.819], ["Cl", "8f", 0.0004, 0.4872, 0.8784], ["Cl", "8f", 0.0009, 0.0115, 0.3774], ["Cl", "8f", 0.1064, 0.2408, 0.0585], ["Cl", "8f", 0.1166, 0.2384, 0.5472], ["Cl", "8f", 0.1334, 0.2482, 0.3156], ["Cl", "8f", 0.1339, 0.2503, 0.8107], ["Cl", "8f", 0.2426, 0.4855, 0.7566], ["Cl", "8f", 0.2451, 0.4745, 0.9826]]}}, "measured": ["Measured at an unlisted temperature: a = 17.076 Å, b = 10.404 Å, c = 15.252 Å and β = 116.82° (Buss and Krebs, Inorganic Chemistry 10, 2795, 1971; COD 4344202). The relaxed volume is 11.8% larger. In the measured cell, the relaxed fractional coordinates put every atom within 0.17 Å of its measured place."], "notes_on_the_results": {"notes": ["Relaxed TeCl₄: space group C2/c, 40 atoms in the primitive cell, 33.79 Å³ per atom, 2.65 g/cm³", "Neighbours: Te1 and Te2 have 6 Cl (3 at 2.34 to 2.35 and 3 at 2.90 to 2.93 Å) [TeCl₃ trigonal pyramid]. Cl1 and Cl5 have 3 Te at 2.90 to 2.93 Å. Cl2, Cl3, Cl4, Cl6, Cl7 and Cl8 have 1 Te at 2.34 to 2.35 Å.", "The strongest bonds, judged by their lengths, form separate Te₄Cl₁₆ groups, and the shortest contact between those is Cl–Cl at 3.88 Å.", "Formation energy: −0.679 eV per atom, from trigonal Te (space group P3_121) and Cl₂ molecules.", "Magnetism: no moments survive from a start with parallel spins.", "Band gap (MS2): 3.31 eV, indirect, from a point near k = (0.67, 0, −0.33) to the zone-boundary point k = (0.5, 0.5, 0). The least direct gap is 3.36 eV, at the zone-boundary point k = (0.5, 0.5, 0). Here k is in the reciprocal axes of the conventional cell."]}, "run_times": {"this_calculation": ["The learned potential PET-MAD, first guess at the structure, which DFT may not use (40 atoms): 17 s on 4 vCPUs (AMD EPYC).", "VASP, MS2 single point (40 atoms, 9 k-points, spin-polarised, light settings): 7.0 min on 16 vCPUs (AMD EPYC).", "The learned potential PET-OMat, finite-difference Hessian to precondition DFT's relaxation, 2 runs (40 atoms): 17 s each on 4 vCPUs (AMD EPYC).", "VASP, MS2 relaxation (40 atoms, 9 k-points, 6 steps): 21 min on 16 vCPUs (Intel Xeon).", "VASP, MS2 relaxation (40 atoms, 18 k-points, 3 steps): 13 min on 32 vCPUs (Intel Xeon).", "VASP, MS2 single point with band energies (40 atoms, 15 k-points, bands at 76 k-points): 61 min on 16 vCPUs (AMD EPYC).", "Together these used 31 vCPU-hours."]}}